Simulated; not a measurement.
{"material": "amorphous As₂₉Ge₁₆Si₁₃Te₄₂", "nominal_atomic_percent": {"As": 29.0, "Ge": 16.0, "Si": 13.0, "Te": 42.0}, "how_its_cells_were_made": "A learned potential (a NEP) cooled 6 melts of about 100 atoms (starting temperature 1200 K) at 0.7 K/ps, under 0.3 GPa, and another, PET-MAD, annealed them. VASP, in r²SCAN+rVV10 without spin, then relaxed each glass's atoms and volume at 0 K. The melts were cooled under a load, which was chosen to bring six trial glasses near their measured densities. So fast a quench leaves more disorder than a real glass has, and the composition may really crystallise or unmix.", "cell": "Number 4 of 6. One cell's values scatter about the glass's.", "atoms_in_the_cell": {"As": 30, "Ge": 16, "Si": 13, "Te": 43}, "structure": {"method": "A learned potential's quench, last relaxed in r²SCAN+rVV10 by our DFT code.", "cubic_cell_side_angstrom": 14.619, "positions_angstrom": {"As": [[5.48, 0.78, 1.68], [4.34, 7.74, 4.51], [6.06, 9.68, 2.72], [1.2, 6.88, 10.24], [6.93, 11.64, 1.35], [5.44, 8.0, 0.98], [8.72, 0.16, 7.78], [8.88, 14.01, 11.27], [3.26, 7.59, 2.23], [7.09, 12.39, 10.6], [2.1, 0.2, 9.7], [8.21, 12.16, 8.42], [5.18, 13.06, 2.43], [3.25, 12.7, 10.36], [9.17, 13.22, 13.62], [10.93, 0.2, 14.36], [13.8, 5.16, 4.92], [1.29, 7.52, 14.12], [13.87, 10.53, 0.41], [2.2, 14.24, 7.24], [9.49, 5.84, 6.46], [4.8, 5.36, 4.97], [3.68, 12.97, 0.44], [2.65, 6.8, 12.24], [10.79, 1.79, 12.44], [5.56, 11.76, 13.88], [14.32, 13.93, 7.16], [14.52, 8.81, 2.07], [4.47, 10.83, 6.92], [14.16, 8.97, 13.08]], "Ge": [[14.33, 5.73, 0.1], [6.11, 4.7, 10.5], [12.56, 11.87, 4.0], [11.76, 4.66, 6.3], [10.78, 2.4, 6.4], [6.24, 12.59, 6.94], [13.67, 9.69, 4.18], [4.65, 3.38, 12.0], [0.98, 4.04, 1.45], [3.24, 7.41, 8.96], [1.34, 4.38, 9.79], [13.81, 2.98, 9.26], [3.28, 9.15, 12.2], [14.18, 0.36, 1.36], [14.48, 3.29, 3.49], [1.15, 9.91, 5.65]], "Si": [[7.64, 1.35, 11.93], [7.84, 2.46, 14.01], [12.28, 6.26, 3.53], [10.24, 11.15, 13.13], [9.62, 13.66, 5.91], [2.79, 12.09, 8.09], [4.37, 9.75, 14.31], [12.95, 7.15, 1.52], [9.21, 9.07, 10.63], [11.49, 10.32, 0.36], [5.29, 13.84, 9.95], [4.74, 5.53, 8.65], [8.66, 6.37, 4.21]], "Te": [[2.12, 3.39, 12.14], [8.37, 3.46, 6.45], [7.24, 6.36, 12.18], [11.21, 10.68, 10.82], [5.15, 0.72, 12.06], [13.27, 13.77, 13.77], [8.16, 9.66, 12.93], [12.55, 2.32, 1.92], [13.07, 5.19, 12.47], [7.91, 2.89, 9.89], [3.15, 3.75, 7.93], [1.76, 1.62, 0.64], [14.2, 14.02, 9.81], [8.08, 1.26, 1.62], [2.22, 7.49, 6.21], [9.91, 3.86, 13.77], [13.35, 2.45, 12.45], [7.5, 12.88, 4.69], [14.18, 1.93, 6.66], [0.62, 10.72, 8.07], [2.55, 10.72, 1.13], [3.11, 11.44, 4.74], [5.33, 0.35, 7.7], [11.32, 11.81, 6.33], [3.35, 4.96, 2.09], [11.77, 8.18, 5.14], [1.17, 10.67, 11.92], [1.82, 1.86, 4.65], [6.23, 6.55, 6.91], [10.26, 4.92, 2.83], [10.8, 0.67, 4.42], [4.79, 9.21, 10.06], [8.41, 8.87, 3.84], [9.64, 6.57, 10.83], [0.01, 13.45, 3.53], [12.67, 5.35, 8.64], [6.74, 5.08, 3.25], [8.07, 9.27, 8.45], [5.67, 3.74, 14.37], [10.62, 11.84, 2.23], [11.03, 1.07, 8.63], [4.72, 1.81, 3.95], [10.83, 7.89, 0.36]]}}, "density": {"method": "The volume that VASP's r²SCAN+rVV10 gave after the learned potential's quench.", "known_error": "It was about 4% under the measured density in 32 chalcogenide glasses and films.", "g_per_cm3": 4.92}, "thermal_conductivity": {"method": "Calculated by the harmonic theory of Allen and Feldman, in r²SCAN+rVV10 without spin, by our plane-wave PAW DFT code. That relaxed the cell's atoms again at its volume, to 0.003 eV/Å, and found its force constants by perturbation theory, at 300 eV and Γ. They were interpolated to 4×4×4 wavevectors. The long-ranged forces of the Born charges are left out in this cell, where the filled and empty levels at that k-point, which may be a defect's, lie within 0.5 eV, and the levels there are smeared by 0.05 eV. A mode's diffusivity sums its couplings to the others by the heat flux, and we gave that sum's delta function a Gaussian's standard deviation of 0.38 meV, which is four spacings of the lower half of the modes. The modes have Bose–Einstein statistics, and the structure is frozen at every temperature. Anharmonicity, the long free paths of sound waves, any electrons' heat and a film's interfaces are left out.", "known_error": "It usually reads low, and it failed its check on changes. For about 35 chalcogenide glasses and films at room temperature, it gave a median of about 0.75 of the measured value, and 0.6 to 1.15 for eight in ten. Most bulk selenides read about 0.7, as did Ge₂Sb₂Te₅, the best-measured film, while one laboratory's films and two Te-rich glasses mostly read high. It followed the changes among bulk Ge–Ga–Se glasses, but among like tellurides it did worse than assuming none. Other temperatures are unchecked, and many such glasses soften or crystallise below 600 K.", "at_300_k_w_per_m_k": 0.138, "along_x_y_and_z_at_300_k_w_per_m_k": [0.142, 0.138, 0.134], "by_temperature_w_per_m_k": {"100 K": 0.128, "150 K": 0.134, "200 K": 0.136, "250 K": 0.137, "300 K": 0.138, "400 K": 0.139, "500 K": 0.139, "600 K": 0.139}}, "run_times": ["r²SCAN+rVV10 relaxation, perturbation theory and Allen–Feldman sums in our DFT code (102 atoms): 1,186 s on 16 vCPUs (AMD EPYC)."]}